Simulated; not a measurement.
{"formula": "Nb2O2F3", "space_group": "C2/c", "property": "Bader charges", "method": {"name": "r²SCAN, with Bader's analysis of the density", "program": "our DFT code", "known_error": "In our tests on over 100 crystals, our DFT code's and VASP's mean charges of an element differed by 0.01 e in the median, and by about 0.3 e at most, in perchlorates, where our DFT code's match a calculation with all the electrons."}, "notes": ["A Bader charge is not an oxidation state: in a salt it's usually smaller, and in an alloy it also counts how the atoms share the space.", "Our own script averages the atoms' charges, and gives any maximum of the density on a bond between two like atoms of a non-metal or metalloid to those atoms.", "The remaining notes are on the crystal's structure and ground state.", "r²SCAN can choose the wrong magnetic order, or give one to a crystal that really has none."], "caution": "The crystal's structure or ground state is in some doubt; see the notes after the results.", "structure": {"cell": {"a": 12.984, "b": 5.188, "c": 5.721, "beta": 110.3}, "sites": [["Nb", "8f", 0.1599, 0.2453, 0.3134], ["O", "8f", 0.2007, 0.0411, 0.6403], ["F", "4e", 0, 0.1087, 0.25], ["F", "8f", 0.103, 0.4498, 0.9705]], "relaxed_in": "r²SCAN", "starting_structure": "a measured one from the Crystallography Open Database"}, "values": {"mean_charges_e": {"Nb": 2.33, "O": -1.21, "F": -0.75}, "mean_basin_volumes_Å3": {"Nb": 10.8, "O": 13.2, "F": 14.1}}, "ground_state": {"method": "r²SCAN", "program": "our DFT code", "energy_above_hull_meV_per_atom": 0, "magnetic_order": "antiferromagnetic", "kind_of_order_is_decided_in_this_method": false}, "notes_on_the_results": {"notes": ["The remaining notes are on the crystal's structure and ground state.", "The magnetic order is undecided, since the lowest states are too close to rank with confidence.", "The gap depends on the order: in r²SCAN and on the same k-points, another state, with a net moment of 1.0 μB per formula unit, has a gap that is 0.07 eV narrower.", "In r²SCAN, a gap as narrow as this crystal's is often half the real one, or less."]}, "run_times": {"this_property": ["Our DFT code, r²SCAN single point with Bader charges (28 atoms, 120 k-points, spin-polarised): 68 s on 16 vCPUs (Intel Xeon)."]}}